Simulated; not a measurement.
{"formula": "BaSrPt2As2", "space_group": "P-3m1", "property": "orbital make-up of the electronic states", "method": {"name": "r²SCAN+rVV10, with Löwdin's projections of the states", "program": "our DFT code", "known_error": "In our tests on 61 crystals, our DFT code and VASP agreed within 0.05 eV on a centre and 1 point on a share nine times in ten, but another choice of orbitals often changes a share by 10 to 60% of itself, and typically moves a centre by 0.1 eV, or by 0.3 for an early metal's d and 0.7 for a metal's p."}, "notes": ["Our DFT code projects the states on free atoms' orbitals, made orthogonal by Löwdin's method, and our own script averages over energy, so counts and shares are approximate.", "A shell's centre is the mean energy of the middle 80% of its filled states, over all its element's atoms, and its marks are the means around their 10% and 90% points. Its count includes its share of the bonds, so a formally empty shell has one too.", "Energies are from the Fermi level, and states are counted down to −12 eV, or −17 for Ba 5p, As 4s and As 4p. A shell may have gaps between its marks, so its centre is a mean and needn't be a level. Weight in a distant band can pull a mark far out, and the centre too.", "Densities of states are of both spins, and are converged to about 5%, except beside narrow peaks and in dips. Those at the Fermi level are averaged over about 0.1 eV, so beside a steep edge they take in its tail.", "The rest of the states lies in shells that aren't named, such as most elements' outer s, or in no orbital, as between the atoms. Most metals' empty p shells aren't projected on, so their neighbours' counts and shares take in part of that weight.", "The empty d shells of Ba and Sr are projected on for the shares, and not for the counts.", "The d shells of Ba and Sr are wide enough to take in part of the neighbours' states, so their weight at the Fermi level can be too high.", "These states are calculated without spin–orbit coupling, which would split Ba 5p and Pt 5d."], "structure": {"cell": {"a": 4.278, "c": 9.256}, "sites": [["Ba", "1a", 0, 0, 0], ["Sr", "1b", 0, 0, 0.5], ["Pt", "2d", "1/3", "2/3", 0.263], ["As", "2d", "1/3", "2/3", 0.7422]], "relaxed_in": "r²SCAN+rVV10", "starting_structure": "a calculated one from the Alexandria database"}, "values": {"filled_shells": {"Ba 5p": {"electrons_per_atom": 6.0, "centre_eV": -13.23, "lower_mark_eV": -13.6, "upper_mark_eV": -12.1}, "Pt 5d": {"electrons_per_atom": 9.2, "centre_eV": -3.0, "lower_mark_eV": -4.8, "upper_mark_eV": -1.2}, "As 4s": {"electrons_per_atom": 1.7, "centre_eV": -11.06, "lower_mark_eV": -12.0, "upper_mark_eV": -6.2}, "As 4p": {"electrons_per_atom": 4.1, "centre_eV": -3.04, "lower_mark_eV": -5.4, "upper_mark_eV": -0.3}}, "states_at_the_fermi_level_per_eV_per_atom": 0.71, "mean_states_per_eV_per_atom_in_ranges_from_the_fermi_level": {"−1.5 to 0 eV": 0.68, "−0.3 to 0 eV": 0.92, "0 to 0.3 eV": 0.4, "0 to 1.5 eV": 0.28}, "shares_at_the_fermi_level_percent": {"As 4p": 44, "Pt 5d": 34, "Ba 5d": 8, "Sr 4d": 7, "As 4s": 1, "the rest": 6}, "states_at_the_fermi_level_per_eV_per_atom_of_its_element": {"Ba 5d": 0.34, "Sr 4d": 0.32, "Pt 5d": 0.72, "As 4s": 0.03, "As 4p": 0.93}}, "ground_state": {"method": "r²SCAN+rVV10", "program": "our DFT code", "energy_above_hull_meV_per_atom": 23, "magnetic_order": "none"}, "notes_on_the_results": {"notes": ["Within 1.5 eV of the Fermi level the density of states, per eV and atom and averaged over about 0.1 eV, is highest (0.95) at −0.25 eV. It stays above half of that from −1.38 to +0.13 eV. Within 1.5 eV of the Fermi level it is lowest (0.17) at +0.70 eV."]}, "run_times": {"this_property": ["Our DFT code, r²SCAN+rVV10 single point with density of states, 2 runs (6 atoms, 400 k-points, 2,268-point k-mesh for the density of states): 16 s each on 16 vCPUs (AMD EPYC).", "Of these, the runs added for the analysis of the shells (methods run: r²SCAN+rVV10) used 4.3 vCPU-minutes.", "Of these, the runs added for the analysis of the Fermi level (methods run: r²SCAN+rVV10) used 4.3 vCPU-minutes.", "A calculation may also rest on runs that weren't added for it."]}}